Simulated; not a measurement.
{"formula": "EuHfRh2", "space_group": "P4/mmm", "property": "Mössbauer parameters", "of": {"nucleus": "151Eu"}, "method": {"name": "r²SCAN", "program": "dft", "known_error": "In our tests its isomer shifts missed 26 measured ones by 1.3 mm/s on average, of a range of 14."}, "notes": ["The parameters are for atoms at rest. Velocities are for the γ ray of 21.54 keV. The coupling is eQVzz, for the ground level's tabulated quadrupole moment Q of +903 mb (Stone, IAEA, INDC(NDS)-0833, 2021).", "The isomer shift is against EuF₃, from the density at the nucleus by a straight line that is fitted to the measured shifts of 26 sites. It spreads the shifts of Eu(II) about half as widely again as they are measured. For Eu(III) it has held only in oxides and a fluoride. Beside Cl and Br, r²SCAN left that ion partly divalent, and its shift 4 mm/s too low. We haven't compared this nucleus's calculated couplings with measured ones.", "Spin–orbit coupling is left out, which can move the gradients at and beside Eu and Hf. In our tests it moved some heavy elements' by next to nothing, and Bi's in Bi₂Se₃ by over half.", "The gradients are those of the magnetic state, whose order, uneven filling of the orbitals or slight distortion can give a site a gradient or an asymmetry that the structure's symmetry forbids.", "In a metal, Eu that is really trivalent or of intermediate valence can come out too nearly divalent, with a shift that is several mm/s too low.", "The remaining notes are on the crystal's structure and ground state.", "r²SCAN puts Eu's filled 4f levels too high, which narrows the gap of a compound of divalent Eu or closes it, and its volume can be 5% too small.", "r²SCAN can choose the wrong magnetic order in a metal."], "caution": "The crystal's structure or ground state is in some doubt; see the notes after the results.", "structure": {"cell": {"a": 3.257, "c": 7.27}, "sites": [["Eu", "1a", 0, 0, 0], ["Hf", "1b", 0, 0, 0.5], ["Rh", "2h", 0.5, 0.5, 0.2927]], "relaxed_in": "r²SCAN", "starting_structure": "a calculated one from the Alexandria database"}, "values": {"sites": {"Eu": {"isomer_shift_mm_per_s": -3.3, "quadrupole_coupling_mm_per_s": -22.57, "Vzz_1e21_V_per_m2": -18.0, "asymmetry": 0, "Vzz_axis": "along c"}}}, "ground_state": {"method": "r²SCAN", "program": "dft", "energy_above_hull_meV_per_atom": 0, "magnetic_order": "ferromagnetic"}, "notes_on_the_results": {"notes": ["No hyperfine field is given, since in our tests at Eu and Gd its contact part was 3 to 8 times the whole measured field.", "The remaining notes are on the crystal's structure and ground state.", "Spin–orbit coupling takes the ground state's density of states at the Fermi level from 0.56 to 0.74 per eV per atom. So large a change may come from a sharp peak, and is then unreliable."]}, "run_times": {"this_property": ["r²SCAN single point with electric field gradients, 2 runs (4 atoms, spin-polarised): 30 s (5,054 k-points) and 59 s (12,672 k-points) on 16 vCPUs (AMD EPYC)."]}}